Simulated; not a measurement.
{"formula": "LaPd2Ge", "space_group": "Pnma", "property": "surface energy and work function", "of": {"face": "(1 0 1)", "termination": "La, with La at 0.32 Å and Ge at 0.45 Å beneath it as cut"}, "method": {"name": "r²SCAN on a slab", "program": "dft", "known_error": "In our r²SCAN tests, work functions were 0.2 eV too low on average and up to 0.7 (37 faces of 16 crystals), and five elements' mean surface energies within 21% of measurement; compounds' are untested."}, "notes": ["The surface stress is rough: in our test on one face of a metal, it went from 0.8 to 1.9 N/m with the mesh and the thickness.", "The cut breaks 11.8 La–Pd (3.12 to 3.44 Å), 8.8 La–Ge (3.18 to 3.22 Å), 5.9 La–La (3.97 Å), 5.9 Pd–Ge (2.57 Å) and 5.9 Pd–Pd (3.24 Å) bonds per nm², for the two new faces together.", "The slab is bare and stoichiometric. A learned potential (PET-OMat) chose its cut and starting positions, from which r²SCAN relaxed it. A reconstruction may have been missed, and no other thickness was tried."], "structure": {"cell": {"a": 7.789, "b": 6.966, "c": 5.863}, "sites": [["La", "4c", 0.0345, 0.25, 0.1557], ["Pd", "8d", 0.1742, 0.0517, 0.5883], ["Ge", "4c", 0.3747, 0.25, 0.8434]], "relaxed_in": "r²SCAN", "starting_structure": "a calculated one from the Open Quantum Materials Database", "slab": {"atoms": 48, "thickness_A": 14.1, "surface_cell": {"a": 6.97, "b": 9.75, "gamma": 90.0}}}, "values": {"surface_energy_J_per_m2": 1.06, "work_function_eV": 2.9, "tensile_surface_stress_averaged_over_directions_N_per_m": 1.2, "outer_atoms_move_out_from_slab_middle_A": {"La": -0.12}}, "ground_state": {"method": "r²SCAN", "program": "dft", "energy_above_hull_meV_per_atom": 3, "magnetic_order": "none"}, "run_times": {"this_property": ["The learned potential PET-OMat, first guess at the structure, which DFT may not use (16 atoms): 11 s on 4 vCPUs (Intel Xeon).", "The learned potential PET-OMat, screening and relaxations of candidate slabs, 3 runs (at most 112 atoms): from 90 s (1 face) to 3.3 min (13 faces) on 16 vCPUs, summing to 6.7 min.", "r²SCAN relaxation in a fixed cell, 3 runs (cell with vacuum, 5 steps): from 69 s (32 atoms, 35 k-points) to 2.2 min (32 atoms, 42 k-points) on 16 vCPUs (Intel Xeon), summing to 4.5 min.", "r²SCAN single point, 3 runs: from 4.0 min (16 atoms, 720 k-points) to 13 min (48 atoms, 48 k-points, cell with vacuum) on 4 vCPUs (Intel Xeon), summing to 21 min.", "r²SCAN single point, 3 runs: from 41 s (16 atoms, 700 k-points) to 1.7 min (32 atoms, 80 k-points, cell with vacuum) on 16 vCPUs (Intel Xeon), summing to 3.4 min.", "Together these used 5.3 vCPU-hours.", "These runs were for 3 cuts of its faces together."]}}